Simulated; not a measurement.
{"formula": "Rb2BiF5", "space_group": "Pnma", "property": "relaxed structure and formation energy", "method": {"name": "r²SCAN", "program": "dft", "known_error": "On oxides and halides in our tests, it missed measured formation enthalpies by 0.07 eV per atom and volumes by 1% on average. Its competing phases and elements may have used any of our builds. Put on one zero, their energies agreed within 0.13 meV per atom in nine of ten, but about one magnetic run in fifty ended in another state."}, "notes": ["A learned potential took the relaxation's first steps, and DFT finished it. No distortion of lower symmetry was looked for, except any that an order of spins or orbitals brings, so the crystal may be unstable against one.", "The values with spin–orbit coupling rest on a further run, with no atom moved. All the others leave it out. In our tests on four compounds of Pb, formation energies lay 0.12 eV per atom below measured enthalpies on average without the coupling, and 0.03 below with it.", "The hull is built from a list of measured and predicted phases of these elements, in the same method. Most of those were relaxed by a learned potential and then loosely by DFT, which in a few left the potential's cell as it was.", "Without spin–orbit coupling, which lowers free atoms of Tl, Pb, Bi and Po, the cohesive energy is too high.", "A label such as F1 counts that element's sites, in the structure's order.", "The formation energy is relative to bcc Rb, rhombohedral Bi and F₂ molecules.", "Without spin–orbit coupling, the gap in r²SCAN of a compound of Pb, Bi or Po can be far wider than the real one, as it is in PbTe and Bi₂Te₃.", "With spin–orbit coupling a gap in r²SCAN is usually too narrow, so it needn't be nearer the real one than the gap without."], "caution": "Some of these results are doubtful; see the notes after them.", "values": {"formation_energy_eV_per_atom": -2.826, "energy_above_hull_meV_per_atom": 0, "cohesive_energy_eV_per_atom": 3.85, "band_gap_eV": 4.94, "gap_is_direct": true, "least_direct_gap_eV": 4.94, "density_g_per_cm3": 5.31, "volume_Å3_per_atom": 18.58, "magnetic_order": "none", "formation_energy_with_spin_orbit_eV_per_atom": -2.752, "band_gap_with_spin_orbit_eV": 4.22, "least_direct_gap_with_spin_orbit_eV": 4.22, "dimensions_of_bonding": 3, "is_polar": false, "nearest_neighbours_Å": {"Bi–F": 2.25, "Rb–F": 2.79}, "neighbours": {"Rb": "9 F (8 at 2.79 to 3.02 and 1 at 3.44 Å)", "Bi": "7 F at 2.25 to 2.42 Å", "F1": "1 Bi at 2.27 Å and 4 Rb (2 at 2.79 and 2 at 2.88 Å)", "F2": "1 Bi at 2.30 Å and 4 Rb (2 at 2.88 and 2 at 2.94 Å)", "F3": "1 Bi at 2.25 Å and 4 Rb (2 at 2.81 and 2 at 2.88 Å)", "F4": "2 Bi at 2.34 and 2.42 Å (111° apart) and 3 Rb (1 at 2.93, 1 at 3.02 and 1 at 3.44 Å)"}, "shortest_distances_of_other_pairs_Å": {"Rb–Rb": 3.78, "Rb–Bi": 3.89, "Bi–Bi": 3.93}, "lowest_mixture_of_other_formulas": [{"formula": "Rb3BiF6", "space_group": "P2_1/c", "share_of_atoms": 0.625, "formation_energy_eV_per_atom": -2.825, "structure_is_from": "Alexandria"}, {"formula": "RbBiF4", "space_group": "Pnma", "share_of_atoms": 0.375, "formation_energy_eV_per_atom": -2.774, "structure_is_by_analogy": true}], "energy_above_that_mixture_meV_per_atom": -20}, "structure": {"cell": {"a": 11.257, "b": 7.679, "c": 6.877}, "sites": [["Rb", "8d", 0.1697, 0.0041, 0.0432], ["Bi", "4c", 0.0044, 0.25, 0.5594], ["F", "4c", 0.0137, 0.25, 0.8889], ["F", "4c", 0.1737, 0.25, 0.3714], ["F", "4c", 0.3122, 0.25, 0.8497], ["F", "8d", 0.0711, 0.5376, 0.6521]], "relaxed_in": "r²SCAN", "before_relaxation": {"source": "a calculated one from the Alexandria database", "space_group": "Pnma", "cell": {"a": 11.544, "b": 7.748, "c": 6.994}, "sites": [["Rb", "8d", 0.1702, 0.0033, 0.0392], ["Bi", "4c", 0.0033, 0.25, 0.5585], ["F", "4c", 0.0145, 0.25, 0.886], ["F", "4c", 0.1704, 0.25, 0.3745], ["F", "4c", 0.3138, 0.25, 0.849], ["F", "8d", 0.0712, 0.5364, 0.6494]]}}, "notes_on_the_results": {"notes": ["Through its 7 F, Bi shares edges with 2 Bi. That count leaves out Rb.", "Another structure of this formula, one from the Materials Project in space group Pnma too but with its atoms arranged differently, lies 50 meV per atom above the crystal.", "The relaxed crystal is itself among the listed phases, one from Alexandria.", "No moments survive from a start with parallel spins.", "The band gap is direct, at Γ.", "Its band edges weren't searched for again with spin–orbit coupling, so its gap with that may be too wide."]}, "run_times": {"relaxation_and_ground_state": ["The learned potential PET-MAD, first guess at the structure, which DFT may not use (32 atoms): 21 s on 4 vCPUs (AMD EPYC).", "r²SCAN single point, 2 runs (32 atoms): 8 s (12 k-points) and 16 s (18 k-points, spin-polarised) on 4 vCPUs (AMD EPYC).", "r²SCAN single point (32 atoms, 72 k-points): 43 s on 16 vCPUs (Intel Xeon).", "r²SCAN relaxation (32 atoms, 18 k-points, 5 steps): 16 s on 16 vCPUs (Intel Xeon).", "r²SCAN single point with band energies (32 atoms, 18 k-points, bands at 54 k-points): 11 s on 16 vCPUs (AMD EPYC).", "r²SCAN single point with band energies (32 atoms, 18 k-points, bands at 4 k-points): 11 s on 4 vCPUs (AMD EPYC).", "r²SCAN+SOC single point with band energies (32 atoms, 12 k-points, bands at 10 k-points): 14 s on 16 vCPUs (AMD EPYC).", "Together these used 26 vCPU-minutes."]}}